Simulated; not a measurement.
{"formula": "Na4CrTi3S8", "space_group": "R3m", "property": "orbital make-up of the electronic states", "method": {"name": "r²SCAN, with Löwdin's projections of the states", "program": "our DFT code", "known_error": "In our tests on 61 crystals, our DFT code and VASP agreed within 0.05 eV on a centre and 1 point on a share nine times in ten, but another choice of orbitals often changes a share by 10 to 60% of itself, and typically moves a centre by 0.1 eV, or by 0.3 for an early metal's d and 0.7 for a metal's p."}, "notes": ["Our DFT code projects the states on free atoms' orbitals, made orthogonal by Löwdin's method, and our own script averages over energy, so counts and shares are approximate.", "A shell's centre is the mean energy of the middle 80% of its filled states, over all its element's atoms, and its marks are the means around their 10% and 90% points. Its count includes its share of the bonds, so a formally empty shell has one too.", "Energies are from the valence-band top, and states are counted down to −17 eV. A shell may have gaps between its marks, so its centre is a mean and needn't be a level. Weight in a distant band can pull a mark far out, and the centre too.", "The shares of the highest filled and the lowest empty state are means over any states that are degenerate with them. Those within 0.3 eV can differ, since a flatter band nearby can outweigh that state.", "The rest of the states lies in shells that aren't named, such as most elements' outer s, or in no orbital, as between the atoms. Most metals' empty p shells aren't projected on, so their neighbours' counts and shares take in part of that weight.", "The remaining notes are on the crystal's structure and ground state.", "r²SCAN can choose the wrong magnetic order, or give one to a crystal that really has none."], "caution": "The crystal's structure or ground state is in some doubt; see the notes after the results.", "structure": {"cell": {"a": 7.156, "c": 19.735}, "sites": [["Na", "3a", 0, 0, 0], ["Na", "9b", 0.1597, 0.8403, 0.3279], ["Cr", "3a", 0, 0, 0.4962], ["Ti", "9b", 0.154, 0.846, 0.8292], ["S", "3a", 0, 0, 0.2275], ["S", "3a", 0, 0, 0.7519], ["S", "9b", 0.1641, 0.8359, 0.5674], ["S", "9b", 0.1698, 0.8302, 0.095]], "relaxed_in": "r²SCAN", "starting_structure": "a calculated one from the Alexandria database"}, "values": {"filled_shells": {"Cr 3d": {"electrons_per_atom": 4.7, "centre_eV": -3.34, "lower_mark_eV": -6.1, "upper_mark_eV": -1.9}, "Ti 3d": {"electrons_per_atom": 2.7, "centre_eV": -2.8, "lower_mark_eV": null, "upper_mark_eV": -0.2}, "S 3p": {"electrons_per_atom": 4.9, "centre_eV": -3.76, "lower_mark_eV": -5.4, "upper_mark_eV": -2.1}}, "shares_within_0.3_eV_of_the_valence_band_top_percent": {"Ti 3d": 83, "S 3p": 12, "Cr 3d": 1, "the rest": 4}, "shares_within_0.3_eV_of_the_conduction_band_bottom_percent": {"Ti 3d": 54, "Cr 3d": 28, "S 3p": 11, "the rest": 7}, "shares_of_the_highest_filled_state_percent": {"Ti 3d": 84, "S 3p": 13, "Cr 3d": 1, "the rest": 2}, "shares_of_the_lowest_empty_state_percent": {"Cr 3d": 57, "S 3p": 16, "Ti 3d": 11, "the rest": 16}}, "ground_state": {"method": "r²SCAN", "program": "our DFT code", "energy_above_hull_meV_per_atom": 12, "magnetic_order": "ferrimagnetic"}, "notes_on_the_results": {"notes": ["Part of Ti 3d lies far down, among the s bands, which pull its lower mark down to −7.4 eV, so that isn't given as a value.", "The remaining notes are on the crystal's structure and ground state.", "The crystal's relaxation began in space group R-3m with 16 atoms in the primitive cell, and didn't keep that symmetry.", "Against the structure on which the magnetic orders were first compared, the lowest one's relaxation shifts atoms by up to 0.16 Å.", "Calculated moments can open a gap as narrow as this crystal's in one that is really a metal, as r²SCAN's do in TaSe₂, though a real gap may also be wider."]}, "run_times": {"this_property": ["Our DFT code, r²SCAN single point with density of states (32 atoms, 48 k-points, 336-point k-mesh for the density of states, spin-polarised): 14 min on 16 vCPUs (Intel Xeon)."]}}